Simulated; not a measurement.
{"material": "amorphous Ta₀.₇Si₀.₃O₂.₀₁N₀.₂₂ on GaN", "family": "amorphous insulators on GaN and silicon carbide", "design": {"channel": "GaN", "host": "Ta", "guest": "Si", "share": 0.3, "nitrogen": 0.1}, "what": "one cell of amorphous Ta₀.₇Si₀.₃O₂.₀₁N₀.₂₂", "formula": "Ta23N7O67Si10", "method": "Quenched from the melt with the learned potential PET-MAD, which also gave the vibrations, and relaxed with its cell in r²SCAN (our DFT code). The gap with vibrations is from one snapshot, so its difference from the gap at rest is noisy. A gap is at Γ. It passes over one filled level for every 20 anions, and up to as many empty ones that are spread over fewer than ten atoms. The optical permittivity is from r²SCAN in VASP.", "check_against_measurements": {"summary": "Barriers for holes were compared with 18 photoemission values from three groups, mostly of simple oxides on GaN. A change of insulator within one group's values was 0.63 eV off, against 1.03 eV for predicting no change, but among the metal oxides alone it was hardly better than predicting no change. Barriers for electrons failed the same check (1.6 eV off, no better than no change), and oxynitrides, the interface's own dipole and the other properties are unchecked.", "properties": {"barrier for holes": {"bar": "missed, with an error in a change of 0.63 eV, where 0.5 was allowed and predicting no change gives 1.03", "least_change_taken_as_resolved": "0.65 eV"}}, "failed": {"barrier for electrons": "an error in a change of 1.63 eV, against a bar of 0.50 and 1.60 for predicting no change"}}, "known_limit": "Against 12 measured cases on GaN and SiC, ten of this method's conduction edges were within about 0.8 eV, as often high as low. MgO's was about 3 eV too low, and that of an oxide of Al and Ti 1.5 eV too high. So a change in the barrier for electrons between insulators was no better than predicting none.", "caveats": ["By our own rule, a cell is partly crystallised if its cations' strongest Bragg peak is over half a perfect crystal's. Glassy ones have 0.15 to 0.4 of it, and some lie between.", "The hybrid's gaps of these glasses can miss those of real films by about 2 eV either way. Silica's is 9.9 eV against a measured 8.9 (Afanas'ev and Stesmans, 2000), and MgO's barriers on GaN are 2.3 eV for holes and 0.1 for electrons, against a measured 1.2 and 2.8 (Supardan and colleagues, 2019)."], "quench_ps": 14.1, "partly_crystallised": false, "density_g_cm3": 5.919, "optical_permittivity_zz": 3.683, "gap_ev": {"r2scan": 3.565, "hse06": 4.465, "dielectric_dependent_pbe0": 5.406, "dielectric_dependent_pbe0_with_vibrations": 5.223}, "cations": {"Si": {"anions_around": 4.0, "median_bond_angstrom": 1.624}, "Ta": {"anions_around": 5.565, "median_bond_angstrom": 1.945}}, "largest_force_left_ev_angstrom": 0.048, "structure_from_learned_potential": {"lattice_angstrom": [[11.661, 0.0, 0.0], [0.0, 11.661, 0.0], [0.0, 0.0, 11.661]], "sites_fractional": [["Ta", 0.308, 0.6168, 0.0223], ["Ta", 0.134, 0.4523, 0.8443], ["Si", 0.6533, 0.7147, 0.8481], ["O", 0.0333, 0.9867, 0.5913], ["O", 0.291, 0.4611, 0.9196], ["O", 0.3716, 0.7441, 0.6589], ["O", 0.4116, 0.8676, 0.4065], ["Ta", 0.2162, 0.323, 0.5499], ["N", 0.6392, 0.9396, 0.096], ["O", 0.1267, 0.8744, 0.7609], ["O", 0.7329, 0.0567, 0.8711], ["O", 0.4798, 0.6019, 0.5166], ["O", 0.9857, 0.546, 0.5067], ["O", 0.6082, 0.6889, 0.7132], ["N", 0.7174, 0.5907, 0.89], ["O", 0.778, 0.3267, 0.9282], ["O", 0.2764, 0.543, 0.1572], ["O", 0.9727, 0.7924, 0.4789], ["O", 0.905, 0.5087, 0.2905], ["Ta", 0.6788, 0.9704, 0.2469], ["O", 0.409, 0.4781, 0.3362], ["Ta", 0.4543, 0.4325, 0.9007], ["O", 0.4032, 0.9603, 0.9737], ["N", 0.132, 0.1386, 0.2373], ["O", 0.7943, 0.0782, 0.251], ["O", 0.9852, 0.0053, 0.3779], ["Ta", 0.041, 0.8278, 0.1086], ["Ta", 0.1238, 0.7327, 0.8376], ["O", 0.1697, 0.884, 0.4458], ["Si", 0.4601, 0.9941, 0.4282], ["Si", 0.8655, 0.5932, 0.1884], ["O", 0.359, 0.0886, 0.4195], ["O", 0.4265, 0.3085, 0.0053], ["O", 0.4675, 0.5631, 0.9924], ["O", 0.9705, 0.4916, 0.8412], ["O", 0.5524, 0.0254, 0.327], ["Si", 0.4346, 0.607, 0.3825], ["O", 0.5555, 0.1211, 0.9453], ["O", 0.97, 0.1771, 0.0924], ["Ta", 0.2911, 0.1296, 0.2765], ["Si", 0.0349, 0.9174, 0.4714], ["O", 0.151, 0.6121, 0.969], ["O", 0.7862, 0.2468, 0.7176], ["O", 0.02, 0.6842, 0.7132], ["Si", 0.3054, 0.8627, 0.0104], ["Si", 0.0673, 0.9939, 0.7254], ["O", 0.2407, 0.3158, 0.1654], ["Ta", 0.3977, 0.1511, 0.989], ["O", 0.584, 0.172, 0.7057], ["N", 0.2071, 0.5911, 0.7535], ["Ta", 0.2638, 0.8284, 0.3304], ["O", 0.3983, 0.1453, 0.1568], ["O", 0.1647, 0.362, 0.7195], ["O", 0.2892, 0.967, 0.2464], ["O", 0.3128, 0.6733, 0.3704], ["Ta", 0.9296, 0.6739, 0.587], ["Ta", 0.3332, 0.5844, 0.6561], ["O", 0.1412, 0.1064, 0.7558], ["O", 0.668, 0.193, 0.4808], ["O", 0.5362, 0.7832, 0.9009], ["N", 0.3239, 0.9782, 0.7169], ["O", 0.4341, 0.5004, 0.7479], ["O", 0.5789, 0.3443, 0.8471], ["Ta", 0.6843, 0.2161, 0.8423], ["O", 0.2768, 0.4742, 0.5452], ["Ta", 0.9659, 0.4083, 0.4027], ["Ta", 0.3988, 0.856, 0.7732], ["N", 0.2929, 0.7735, 0.8903], ["O", 0.9386, 0.7062, 0.1622], ["O", 0.9485, 0.9993, 0.7966], ["O", 0.8408, 0.8069, 0.6586], ["O", 0.6186, 0.4288, 0.5966], ["Ta", 0.9639, 0.113, 0.2512], ["O", 0.8679, 0.5108, 0.0753], ["Si", 0.5895, 0.0409, 0.6603], ["Si", 0.6668, 0.6928, 0.3194], ["O", 0.5445, 0.954, 0.7639], ["Ta", 0.6423, 0.5883, 0.5898], ["N", 0.7344, 0.8374, 0.872], ["Ta", 0.7179, 0.2971, 0.5751], ["O", 0.273, 0.289, 0.3889], ["O", 0.1423, 0.7818, 0.2305], ["O", 0.9674, 0.9556, 0.1534], ["O", 0.1791, 0.9045, 0.0444], ["Ta", 0.8284, 0.4822, 0.9241], ["O", 0.2245, 0.1313, 0.004], ["O", 0.2901, 0.1973, 0.6173], ["Ta", 0.2624, 0.4263, 0.2793], ["O", 0.3441, 0.7614, 0.1027], ["O", 0.7972, 0.5834, 0.6333], ["O", 0.8329, 0.3714, 0.4924], ["O", 0.5316, 0.6686, 0.3039], ["O", 0.1022, 0.348, 0.9703], ["O", 0.1223, 0.4598, 0.3376], ["O", 0.7045, 0.8271, 0.3179], ["Si", 0.2795, 0.1143, 0.7308], ["O", 0.7341, 0.6278, 0.2186], ["O", 0.0659, 0.3141, 0.5101], ["Ta", 0.8106, 0.9263, 0.7547], ["O", 0.5182, 0.0036, 0.5511], ["O", 0.3503, 0.1784, 0.8317], ["O", 0.6994, 0.6471, 0.4474], ["Ta", 0.1231, 0.2251, 0.0779], ["O", 0.9464, 0.2637, 0.3183], ["O", 0.7232, 0.0061, 0.6433], ["Ta", 0.6102, 0.9454, 0.9393], ["O", 0.0144, 0.7817, 0.9474]]}, "structure_after_r2scan": {"lattice_angstrom": [[12.12, -0.301, 0.17], [-0.301, 11.195, -0.203], [0.17, -0.203, 11.619]], "sites_fractional": [["Ta", 0.3081, 0.6122, 0.01], ["Ta", 0.125, 0.4499, 0.852], ["Si", 0.658, 0.7191, 0.8542], ["O", 0.0834, 0.9777, 0.5968], ["O", 0.2783, 0.4551, 0.9175], ["O", 0.3657, 0.7613, 0.6692], ["O", 0.4095, 0.857, 0.3836], ["Ta", 0.2087, 0.323, 0.5497], ["N", 0.6588, 0.9754, 0.0845], ["O", 0.1274, 0.8924, 0.7972], ["O", 0.7316, 0.0751, 0.8524], ["O", 0.4711, 0.6101, 0.5203], ["O", 0.9914, 0.5342, 0.5317], ["O", 0.6039, 0.6763, 0.7272], ["N", 0.7286, 0.6041, 0.9008], ["O", 0.7579, 0.3367, 0.9302], ["O", 0.285, 0.5398, 0.1511], ["O", 0.9991, 0.7789, 0.4889], ["O", 0.9061, 0.4964, 0.3073], ["Ta", 0.6841, 0.9815, 0.2421], ["O", 0.409, 0.4613, 0.3425], ["Ta", 0.4347, 0.4132, 0.8776], ["O", 0.3982, 0.965, 0.9838], ["N", 0.141, 0.1209, 0.2341], ["O", 0.8121, 0.072, 0.2676], ["O", 0.0013, 0.9972, 0.3936], ["Ta", 0.0337, 0.8006, 0.1192], ["Ta", 0.1216, 0.7388, 0.8574], ["O", 0.1857, 0.8779, 0.4212], ["Si", 0.4587, 0.9898, 0.4147], ["Si", 0.8556, 0.5728, 0.2098], ["O", 0.3635, 0.0855, 0.4091], ["O", 0.4405, 0.3208, 0.0136], ["O", 0.4538, 0.5629, 0.9599], ["O", 0.9698, 0.4881, 0.8517], ["O", 0.5534, 0.0245, 0.3174], ["Si", 0.4337, 0.6003, 0.3856], ["O", 0.5482, 0.1283, 0.9265], ["O", 0.9856, 0.1581, 0.0998], ["Ta", 0.2923, 0.1365, 0.2756], ["Si", 0.064, 0.9087, 0.4738], ["O", 0.1492, 0.6081, 0.9772], ["O", 0.7754, 0.2684, 0.7082], ["O", 0.0132, 0.6972, 0.733], ["Si", 0.3006, 0.8647, 0.0271], ["Si", 0.0787, 0.0044, 0.7343], ["O", 0.2399, 0.3137, 0.1725], ["Ta", 0.3986, 0.1576, 0.9917], ["O", 0.5852, 0.1742, 0.6838], ["N", 0.1965, 0.6011, 0.7597], ["Ta", 0.2729, 0.8131, 0.2999], ["O", 0.401, 0.1554, 0.1549], ["O", 0.1568, 0.3639, 0.7193], ["O", 0.2943, 0.9624, 0.2252], ["O", 0.3119, 0.6499, 0.3571], ["Ta", 0.9359, 0.6728, 0.601], ["Ta", 0.32, 0.5936, 0.6571], ["O", 0.1505, 0.1253, 0.7691], ["O", 0.6674, 0.1776, 0.4626], ["O", 0.5506, 0.7919, 0.9164], ["N", 0.3329, 0.007, 0.7505], ["O", 0.4066, 0.4904, 0.7299], ["O", 0.5719, 0.3617, 0.823], ["Ta", 0.6742, 0.2331, 0.8293], ["O", 0.2593, 0.4855, 0.5394], ["Ta", 0.9718, 0.3996, 0.4151], ["Ta", 0.3966, 0.8737, 0.79], ["N", 0.3002, 0.7688, 0.9041], ["O", 0.9227, 0.6967, 0.1886], ["O", 0.9512, 0.0193, 0.7751], ["O", 0.8487, 0.8188, 0.6443], ["O", 0.613, 0.4292, 0.5646], ["Ta", 0.9773, 0.0938, 0.2609], ["O", 0.8598, 0.4976, 0.088], ["Si", 0.5873, 0.0336, 0.6444], ["Si", 0.6588, 0.6895, 0.318], ["O", 0.5458, 0.9499, 0.7554], ["Ta", 0.6373, 0.5952, 0.5859], ["N", 0.7371, 0.8517, 0.8549], ["Ta", 0.7047, 0.292, 0.5614], ["O", 0.2637, 0.2848, 0.3893], ["O", 0.1384, 0.7543, 0.2261], ["O", 0.9709, 0.9373, 0.1646], ["O", 0.1681, 0.8806, 0.036], ["Ta", 0.8286, 0.492, 0.9327], ["O", 0.2365, 0.1292, 0.9963], ["O", 0.2927, 0.2072, 0.6179], ["Ta", 0.2615, 0.442, 0.2834], ["O", 0.3372, 0.7655, 0.1197], ["O", 0.7881, 0.5905, 0.6203], ["O", 0.8333, 0.3575, 0.4912], ["O", 0.5292, 0.6588, 0.3013], ["O", 0.0999, 0.3383, 0.9756], ["O", 0.1217, 0.4598, 0.3436], ["O", 0.6986, 0.823, 0.2821], ["Si", 0.2839, 0.1442, 0.7424], ["O", 0.7277, 0.5942, 0.2437], ["O", 0.0633, 0.3008, 0.5178], ["Ta", 0.8115, 0.9442, 0.7375], ["O", 0.5101, 0.9908, 0.5409], ["O", 0.3542, 0.2348, 0.8337], ["O", 0.6816, 0.6817, 0.4544], ["Ta", 0.1307, 0.2157, 0.0798], ["O", 0.9649, 0.2536, 0.3226], ["O", 0.7155, 0.0007, 0.6256], ["Ta", 0.6203, 0.9595, 0.9323], ["O", 0.9964, 0.7509, 0.9617]]}, "run_times": ["r²SCAN and HSE06 on the channel's crystal in our DFT code (4 atoms): 11 s on 16 vCPUs (Intel Xeon).", "melt, quench and vibrations of the glass with PET-MAD, 6 runs (107 atoms): 1,890 to 1,976 s each on 4 vCPUs (AMD EPYC).", "r²SCAN relaxation of the glass in our DFT code, 6 runs (107 atoms): 198 to 569 s each on 16 vCPUs (Intel Xeon).", "levels of the glass in our DFT code, once with HSE06 and twice with dielectric-dependent PBE0, 6 runs (107 atoms): 287 to 673 s each on 16 vCPUs (Intel Xeon).", "melt and quench of the insulator on the channel with PET-MAD, 10 runs (283 atoms): 1,094 to 1,608 s each on 16 vCPUs (AMD EPYC).", "r²SCAN relaxation of the stack in our DFT code, 10 runs (373 atoms): 420 to 761 s each on 16 vCPUs (Intel Xeon)."]}